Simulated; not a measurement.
{"formula": "ScRhAl2", "space_group": "Pnma", "property": "plasma frequency and Fermi velocity", "method": {"name": "r²SCAN", "program": "The DFT code and BoltzTraP2 26.3.1", "known_error": "In our tests on 28 metals, its plasma frequencies missed the measured ones by 13% in the median and were mostly too high, most of all in the magnets Fe and FeSn, at 1.7 and 2.6 times the measured."}, "notes": ["BoltzTraP2 interpolated the bands from 1235 irreducible k-points. The sums over the Fermi surface are at 300 K, without spin–orbit coupling. The plasma frequency is Drude's, unscreened. All electrons are taken to have one mean free path λ, which isn't calculated. Correlations that make electrons heavier are left out."], "values": {"plasma_frequency_eV": 1.95, "rms_fermi_velocity_1e5_m_per_s": 2.74, "resistivity_times_mean_free_path_1e-16_ohm_m2": 38.2, "lowest_plasma_frequency_eV": 1.27, "highest_plasma_frequency_eV": 2.74, "resistivity_times_mean_free_path_along_best_axis_1e-16_ohm_m2": 20.9, "resistivity_times_mean_free_path_along_worst_axis_1e-16_ohm_m2": 76.2}, "structure": {"cell": {"a": 14.52, "b": 7.055, "c": 5.313}, "sites": [["Sc", "4c", 0.0992, 0.25, 0.228], ["Sc", "4c", 0.3634, 0.25, 0.955], ["Rh", "4c", 0.1885, 0.25, 0.6933], ["Rh", "4c", 0.4263, 0.25, 0.4866], ["Al", "8d", 0.0396, 0.0563, 0.741], ["Al", "8d", 0.2133, 0.5473, 0.9263]], "relaxed_in": "r²SCAN", "starting_structure": "a calculated one from the Alexandria database"}, "ground_state": {"method": "r²SCAN", "program": "dft", "energy_above_hull_meV_per_atom": 48, "magnetic_order": "none"}, "notes_on_the_results": {"notes": ["The plasma frequency is 2.74 eV along c, 1.50 along b and 1.27 along a, with a root mean square of 1.95. On their own k-mesh, these sums have 0.33 states per eV and atom at the Fermi level.", "The resistivity times λ is 20.9 × 10⁻¹⁶ Ω m² along c, 57.4 along b and 76.2 along a, with a harmonic mean of 38.2."]}, "run_times": {"this_property": ["r²SCAN single point with band energies, 10 runs (32 atoms, 80 k-points): from 28 s (bands at 36 k-points) to 3.5 min (bands at 617 k-points) on 16 vCPUs, summing to 16 min.", "BoltzTraP2, band interpolation and Boltzmann transport, 5 runs (32 atoms): from 3 s (12 bands, 36 irreducible k-points) to 12 s (14 bands, 1,235 irreducible k-points) on 4 vCPUs (AMD EPYC), summing to 25 s.", "Together these used 4.4 vCPU-hours."]}}